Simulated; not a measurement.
{"film": "amorphous In–Ga–Zn oxide (In:Ga:Zn = 1:3:6)", "defect": "an oxygen vacancy", "method": "Plane-wave PAW DFT in VASP 6.6.1, with the potentials In_d, Ga_d_GW, Zn, O and H, at 450 eV, in a periodic amorphous cell of about 72 metal atoms, made self-consistent at the one k-point (¼, ¼, ¼). Each run begins with a rough one in PBEsol, which in a charged cell gives a BRMIX warning, as it starts from neutral atoms. Every run is a single point at a structure that r²SCAN relaxed in our DFT code, in a cell that a learned potential had quenched. A defect's structure is a minimum from a search about one site. It needn't be the lowest there, nor its charge the stable one. The cell has one defect for about 100 O, and a uniform background cancels any charge. Its O are matched to the perfect film's by the least movement, which also names any vacant site, and a distance from the defect is from the nearest of that site and its H. r²SCAN and LAK are meta-GGAs, and HSE06 is a screened hybrid. A quadrupole coupling, as NMR sees it, is C_Q = eQV_zz/h, where V_zz is the largest principal value in size of the electric field gradient at the nucleus, with the atoms at rest and no spin. η is that tensor's asymmetry, from 0 to 1, and near 1 the sign of C_Q means little. Q is 2.85783 for ²H, −25.58 for ¹⁷O, 772 for ¹¹⁵In, 107 for ⁷¹Ga and 122 for ⁶⁷Zn, in mb (Pyykkö, Mol. Phys. 116, 1328, 2018), the last good to 8%. The cores are frozen, so their polarisation is left out. The atoms described are any H, any hydroxyl's O, the nearest metal to any H on metal and, where electrons are trapped, the nearby metal or pair of metals whose spheres gain most s electrons in r²SCAN. Beside an H, those must also match the metals that hold the electrons in our DFT code. If that leaves no O or no metal, the most changed one is added, which is that within 4 Å whose 1s level the defect moves most, up or down. In, Ga and Zn count as bonded to O within 2.65, 2.35 and 2.5 Å, and to H within 2.45, 2.2 and 2.25, and H to O within 1.3.", "film's_making": "The film is modelled by 8 cubic, periodic and stoichiometric cells of 154 atoms, with no surface and no hydrogen of their own. A learned potential cooled each from a melt, at 10 K/ps from 1,900 to 700 K, at no pressure. r²SCAN relaxed the cells to zero pressure, though a cube keeps a shear stress of about 1 GPa, and aged them: it put a vacancy (neutral, and +2) or a proton at each O, or a hydride beside each metal atom, relaxed, undid that and relaxed again, and kept any form that was over 0.04 eV lower with no O–O or metal–metal bond. A wider search can still find lower ones. A sputtered or ALD film isn't made so, and its structure may differ.", "known_errors": "Against PySCF's r²SCAN with all electrons in 11 small molecules, the gradients at In, Ga and Zn were on average 10 to 12% too small with the usual potentials, and 2 to 4% with semicore ones, which free the next s and p shells. With either they were about 4% too small at O, and 3% too large at H. In four cells of amorphous InGaZnO₄, semicore potentials raised In's by 10%, Ga's by 9% and Zn's by 4%. No value here is corrected for that. In five defects' cells with the usual potentials, a cutoff of 600 eV or four k-points moved an element's in r²SCAN by under 1% on average. No larger cell was tried, and no second code has repeated a film.", "lab_check": "Against seven measured couplings of Zn, Ga and O in crystalline oxides and hydroxides, r²SCAN's median miss was 20%, which misses our bar of 15%, LAK's 20% and HSE06's 18%. r²SCAN's were 20 to 26% too small at three Ga, 43% at the one Zn, and up to 17% too large at three O. With semicore potentials, which we tried afterwards, its median miss was 18%. We found none at In or H, or in a film.", "series": "Quadrupole couplings: oxygen vacancies in amorphous In–Ga–Zn oxide (In:Ga:Zn = 1:3:6)", "cell": {"name": "cell 7, site 73", "atoms_with_no_defect": "In7 Ga21 Zn42 O84", "side_Å": 12.59, "film's_density_g/cm³": 5.44}, "charge": "0", "metals_about_the_vacant_site_in_the_perfect_film": "Zn4", "atoms_within_4_Å_of_the_defect_or_described_below,_by_their_numbers_in_this_cell,_xyz_in_Å": "the vacant site: 0.00 0.00 0.00; Zn 38: 0.34 -0.30 1.58; Zn 66: 0.46 -1.64 -0.47; Zn 64: -1.71 0.08 -0.47; O 138: 1.93 1.04 1.52; O 119: 2.33 -1.23 -0.76; Zn 56: 1.91 2.12 -0.12; O 110: -2.38 1.25 1.14; Zn 36: 2.95 -0.59 0.93; O 113: -2.40 -1.71 -1.24; O 125: -0.42 0.82 -3.13; O 117: -0.58 -0.07 3.29; O 95: -2.61 1.56 -1.64; O 135: 1.95 -1.74 2.26; O 70: 2.15 1.74 -2.07; O 107: 0.27 -2.83 -2.06; O 126: 0.55 -3.45 0.43; Ga 18: -2.34 0.29 2.71; Zn 46: 2.91 -0.15 -2.15; O 86: 1.05 3.62 0.64; Ga 14: -1.39 2.35 -2.81", "nuclei": [{"nucleus": "¹⁷O of atom 135", "is": "the most changed O within 4 Å", "neighbours_(and_how_many_O_each_metal_has)": "Ga at 1.87 Å (4 O), Zn at 1.99 Å (4 O), Zn at 2.02 Å (4 O), Zn at 2.26 Å (3 O)", "from_the_defect_Å": 3.45, "in_the_perfect_film": "Ga at 1.88 Å (4 O), Zn at 2.00 Å (4 O), Zn at 2.04 Å (4 O), Zn at 2.10 Å (4 O)", "moved_from_there_Å": 0.06, "in_the_perfect_film_in_r²SCAN": {"C_Q_MHz": -1.85, "η": 0.94}, "C_Q_MHz": {"r²SCAN": 1.64, "LAK": -1.54, "HSE06": 1.75}, "η": {"r²SCAN": 0.93, "LAK": 0.99, "HSE06": 0.92}}, {"nucleus": "⁶⁷Zn of atom 38", "is": "a metal with a share of the trapped electrons", "neighbours": "O at 1.96, 2.07 and 2.26 Å; nearest metal Zn at 2.45 Å", "from_the_defect_Å": 1.64, "in_the_perfect_film": "O at 1.90, 1.98, 2.03 and 2.04 Å; nearest metal Zn at 2.69 Å", "moved_from_there_Å": 0.37, "s_electrons_gained_in_r²SCAN": 0.06, "in_the_perfect_film_in_r²SCAN": {"C_Q_MHz": 19.7, "η": 0.8}, "C_Q_MHz": {"r²SCAN": 21.5, "LAK": 22.2, "HSE06": 22.3}, "η": {"r²SCAN": 0.82, "LAK": 0.83, "HSE06": 0.83}}, {"nucleus": "⁶⁷Zn of atom 66", "is": "a metal with a share of the trapped electrons", "neighbours": "O at 1.94, 2.00 and 2.03 Å; nearest metal Zn at 2.45 Å", "from_the_defect_Å": 1.77, "in_the_perfect_film": "O at 1.92, 1.94, 1.97 and 1.99 Å; nearest metal Zn at 2.88 Å", "moved_from_there_Å": 0.35, "s_electrons_gained_in_r²SCAN": 0.05, "in_the_perfect_film_in_r²SCAN": {"C_Q_MHz": 16.0, "η": 0.83}, "C_Q_MHz": {"r²SCAN": 18.9, "LAK": 19.4, "HSE06": 19.7}, "η": {"r²SCAN": 0.12, "LAK": 0.17, "HSE06": 0.19}}], "other_atoms_within_4_Å": {"columns": "the atom (and its neighbours), its distance from the defect in Å, C_Q in MHz in the perfect film in r²SCAN, the same here in r²SCAN, LAK and HSE06, and η here in r²SCAN", "rows": ["Zn 64 (3 O, was 4 O) 1.77 23.8 22.7 23.2 23.1 0.28", "O 138 (GaZn3) 2.67 -3.21 -2.97 -2.84 -3.08 0.69", "O 119 (Zn3) 2.74 -2.09 2.98 2.72 3.16 0.79", "Zn 56 (4 O) 2.86 24.9 29.9 30.5 30.6 0.35", "O 110 (Ga2Zn) 2.92 5.60 5.41 4.96 5.67 0.50", "Zn 36 (4 O) 3.15 25.2 18.3 18.5 18.7 0.23", "O 113 (Ga2Zn) 3.20 5.74 5.88 5.49 6.12 0.13", "O 125 (GaZn2) 3.26 3.16 2.83 2.66 2.94 0.48", "O 117 (GaZn3) 3.34 2.45 2.27 2.12 2.39 0.56", "O 95 (Ga2Zn) 3.45 5.18 5.42 5.08 5.64 0.30", "O 70 (GaZn3) 3.45 2.48 3.15 3.02 3.24 0.49", "O 107 (GaZn2) 3.51 -3.05 -2.92 -2.81 -3.00 0.36", "O 126 (Ga2Zn) 3.52 5.37 5.32 4.99 5.46 0.78", "Ga 18 (4 O) 3.59 16.8 16.7 16.6 17.2 0.41", "Zn 46 (4 O) 3.63 -25.3 -27.8 -28.1 -29.1 0.53", "O 86 (InZn2) 3.82 5.52 5.17 4.76 5.39 0.16", "Ga 14 (4 O) 3.92 10.8 -9.6 -9.6 -9.9 0.95"]}, "run_times": ["r²SCAN ground state, with core levels and field gradients, in VASP, 2 runs (153 to 154 atoms): 504 to 876 s each on 16 vCPUs (AMD EPYC, Intel Xeon).", "LAK ground state, with core levels and field gradients, in VASP (153 atoms): 571 s on 16 vCPUs (Intel Xeon).", "HSE06 ground state, with core levels and field gradients, in VASP (153 atoms): 3,271 s on 16 vCPUs (AMD EPYC)."]}